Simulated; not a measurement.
{"formula": "FePO4", "space_group": "Pbca", "property": "dielectric response", "method": {"name": "r²SCAN+U (U = 2.5 eV on Fe) finite displacements for the vibrations and the Born charges, by forces and Berry phases, and HSE06 perturbation theory for the electronic permittivity, at 0 K, in its magnetic order", "program": "dft", "known_error": "In our tests of this method on magnetic insulators in which HSE06 gave a value, most of them with a U, the electronic permittivity was typically 5% from the measured one (12 crystals, whose mean errors reached 10%), and the static one typically 7% (15, many measured at room temperature, whose mean errors reached 21%)."}, "notes": ["Perturbation theory here doesn't take r²SCAN with spin, so the electronic permittivity is HSE06's, on the same structure.", "The indices and the reflectance, at normal incidence, hold well below the gap and above the vibrations, and the polarisability is by Clausius and Mossotti's relation. A single permittivity is a mean over directions, and the single index and the reflectance follow from the mean electronic permittivity. The principal indices are listed lowest first, and the birefringence is their spread.", "Tensors have x along a and y in the plane of a and b, and a Born tensor is that of the atom at its site's listed position, with a row for each direction of the field. An element's sites are numbered in the structure's order.", "The listed frequencies are harmonic, at Γ and transverse, with each degenerate set given once. Stability away from Γ wasn't calculated.", "The remaining notes are on the crystal's structure and ground state.", "A real form can lie above another if it is made at high pressure or temperature. DFT can also misrank two forms, as r²SCAN puts rutile above anatase, and hcp Co above bcc.", "In our tests on oxides, the gap in r²SCAN with a U missed measured ones by 0.5 eV on average, and was about as often too wide as too narrow.", "r²SCAN+U can choose the wrong magnetic order, or give one to a crystal that really has none."], "caution": "The crystal's structure or ground state is in some doubt; see the notes after the results.", "structure": {"cell": {"a": 8.724, "b": 9.284, "c": 9.416}, "sites": [["Fe", "8c", 0.0688, 0.2126, 0.1015], ["P", "8c", 0.1179, 0.6166, 0.6774], ["O", "8c", 0.0202, 0.1578, 0.9161], ["O", "8c", 0.1029, 0.6954, 0.8199], ["O", "8c", 0.1178, 0.0463, 0.204], ["O", "8c", 0.2325, 0.1586, 0.6033]], "relaxed_in": "r²SCAN+U (U = 2.5 eV on Fe)", "starting_structure": "a measured one from the Crystallography Open Database"}, "values": {"static_permittivity": 5.22, "electronic_permittivity": 2.69, "ionic_permittivity": 2.53, "refractive_index": 1.64, "principal_refractive_indices": [1.617, 1.639, 1.665], "birefringence": 0.048, "reflectance_below_the_gap": 0.059, "electronic_polarisability_Å3_per_formula_unit": 8.2, "static_permittivity_tensor": [[5.13, 0, 0], [0, 5.58, 0], [0, 0, 4.95]], "electronic_permittivity_tensor": [[2.69, 0, 0], [0, 2.77, 0], [0, 0, 2.61]], "born_charges_e": [{"site": "Fe", "mean": 3.1, "tensor": [[3.09, 0.47, 0.35], [-0.19, 3.22, -0.13], [-0.27, 0.68, 2.99]]}, {"site": "P", "mean": 4.36, "tensor": [[4.36, -0.09, -1.06], [0.55, 4.69, -0.07], [0.88, 0.39, 4.03]]}, {"site": "O1", "mean": -1.84, "tensor": [[-1.75, -0.37, -0.86], [-0.16, -1.15, -0.28], [-1.11, -0.49, -2.62]]}, {"site": "O2", "mean": -1.84, "tensor": [[-1.62, 0.58, 0.86], [0.51, -1.61, -0.86], [0.58, -0.96, -2.28]]}, {"site": "O3", "mean": -1.86, "tensor": [[-1.0, 0.15, 0.01], [0.34, -3.52, 0.35], [-0.17, 0.19, -1.05]]}, {"site": "O4", "mean": -1.93, "tensor": [[-3.08, 1.1, -0.74], [1.17, -1.63, 0.27], [-0.14, 0.1, -1.06]]}], "infrared_active_frequencies_cm-1": [54, 70, 76, 88, 119, 124, 133, 146, 149, 156, 161, 167, 204, 214, 266, 277, 292, 302, 342, 355, 355, 379, 381, 395, 403, 422, 436, 441, 444, 447, 570, 580, 592, 623, 624, 625, 644, 644, 663, 998, 1004, 1013, 1017, 1025, 1026, 1043, 1048, 1049, 1122, 1163, 1174], "permittivity_that_each_adds": [0.0, 0.0, 0.01, 0.0, 0.0, 0.04, 0.01, 0.01, 0.03, 0.11, 0.0, 0.0, 0.02, 0.06, 0.01, 0.0, 0.18, 0.2, 0.16, 0.22, 0.03, 0.0, 0.03, 0.05, 0.0, 0.1, 0.25, 0.02, 0.0, 0.02, 0.0, 0.02, 0.0, 0.0, 0.05, 0.0, 0.0, 0.06, 0.0, 0.05, 0.21, 0.25, 0.18, 0.0, 0.03, 0.02, 0.01, 0.04, 0.01, 0.0, 0.0], "other_optical_frequencies_cm-1": [38, 47, 61, 62, 66, 69, 87, 93, 96, 102, 104, 104, 109, 111, 115, 119, 123, 126, 128, 132, 139, 152, 153, 169, 174, 211, 240, 243, 248, 252, 255, 275, 285, 294, 300, 315, 340, 345, 346, 347, 364, 378, 385, 389, 396, 402, 412, 417, 424, 438, 441, 452, 454, 467, 468, 578, 578, 590, 591, 592, 614, 617, 623, 626, 635, 646, 653, 662, 663, 672, 1001, 1005, 1009, 1011, 1011, 1012, 1016, 1017, 1020, 1024, 1025, 1041, 1043, 1044, 1051, 1052, 1154, 1156, 1160, 1169], "highest_polar_longitudinal_frequency_cm-1": 1185}, "measured": ["Measured on FePO4 (heterosite, Pnma): refractive index 1.91 (at 589 nm, greatest principal value, natural mineral, may contain Mn).", "Measured on FePO4 (phase not stated): refractive index 1.77 (at 589 nm, greatest principal value).", "Measured on FePO4 (heterosite, Pnma): refractive index 1.86 (at 589 nm, least principal value, natural mineral, may contain Mn)."], "ground_state": {"method": "r²SCAN+U", "program": "dft", "energy_above_hull_meV_per_atom": 30, "magnetic_order": "antiferromagnetic"}, "notes_on_the_results": {"notes": ["Of the 2.53 that the ions add to the mean permittivity, 0.25 comes from the vibration at 436 cm⁻¹ (kinetic energy 82% O and 10% Fe), 0.25 from that at 1013 cm⁻¹ (62% O and 38% P) and 0.22 from that at 355 cm⁻¹ (58% O, 31% Fe and 11% P). The lowest vibration that adds 0.1 or more is at 156 cm⁻¹ (76% O and 22% Fe), and adds 0.11. The polar vibrations' mean frequency, weighted by what each adds and taken over inverse squares, is 351 cm⁻¹. That leaves out those under 149 cm⁻¹, which together add only 0.08.", "The lowest optical vibration's kinetic energy is 51% O, 31% Fe and 17% P, and the highest one's 63% O and 37% P.", "The structure's symmetry forbids piezoelectricity.", "For comparison, the crystal was relaxed again and calculated wholly in PBEsol, with a U of 3.5 eV on Fe. Its volume there is 6.7% larger. Its gap on the k-mesh is then 2.49 eV. That gives a mean electronic permittivity of 3.11 and a static one of 5.75, with the lowest vibration at 35 cm⁻¹. That relaxation, and any run in PBEsol with phonons or Berry phases, count in this record's times, but not in its values.", "The remaining notes are on the crystal's structure and ground state.", "The crystal lies 30 meV per atom above another structure of this formula, one from the Materials Project in space group P-1.", "Another structure of this formula, a measured one (COD 1518115) in space group P3_121, lies 13 meV per atom below the crystal."]}, "run_times": {"this_property": ["r²SCAN+U finite-difference Γ-point phonons with their ground state (48 atoms, 3×3×3 k-mesh, spin-polarised): 55 min on 16 vCPUs (Intel Xeon).", "r²SCAN+U single point with Berry-phase polarisation, 37 runs (48 atoms, 3×3×3 k-mesh, spin-polarised): 23 s to 3.8 min each on 16 vCPUs, summing to 47 min.", "HSE06 single point (48 atoms, 4 k-points, spin-polarised): 85 s on 16 vCPUs (Intel Xeon).", "HSE06 DFPT permittivity and Born charges with their ground state (48 atoms, 4 k-points, further k-points of its own for the field's response, spin-polarised): 14 min on 32 vCPUs (Intel Xeon).", "PBEsol+U single point (48 atoms, 3×3×3 k-mesh, spin-polarised): 44 s on 4 vCPUs (AMD EPYC 9R45).", "PBEsol+U single point (48 atoms, 54 k-points, spin-polarised): 52 s on 16 vCPUs (AMD EPYC).", "PBEsol+U relaxation (48 atoms, 3×3×3 k-mesh, spin-polarised, 6 steps): 60 s on 16 vCPUs (Intel Xeon).", "PBEsol+U single point with band energies (48 atoms, 54 k-points, bands at 48 k-points, spin-polarised): 3.5 min on 16 vCPUs (Intel Xeon).", "PBEsol+U single point with band energies (48 atoms, 54 k-points, bands at 26 k-points, spin-polarised): 4.8 min on 4 vCPUs (Intel Xeon Platinum 8375C).", "PBEsol+U DFPT Γ-point phonons, permittivity and Born charges with their ground state (48 atoms, 3×3×3 k-mesh, further k-points of its own for the field's response, spin-polarised): 35 min on 16 vCPUs (Intel Xeon).", "Together these used 46 vCPU-hours."]}}